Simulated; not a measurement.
{"title": "HF breaking the Si–N back bond (to *N) of (*N)₂(*NH)Si(NH₂), with a neighbouring group of the surface as the proton's relay, on amorphous Si₃N₄ with 4.3 NH₂ and 4.3 NH per nm², at site 2", "sort": "cleavage of a back bond", "process": "chemical etching, by neutral molecules or atoms in a vacuum, with no ions, light or solvent", "equation": "(*N)₂(*NH)Si(NH₂) + HF(g) → (*N)(*NH)SiF(NH₂) + *NH", "notation": "A star marks an atom that is bound to the rest of the solid, a dot a dangling bond, and (g) one molecule or atom in the gas.", "surface": "amorphous Si₃N₄ with 4.3 NH₂ and 4.3 NH per nm². The values are those of this slab's site 2 alone, and a glass's other sites can differ widely, even with the same formula.", "molecules": ["HF, hydrogen fluoride"], "series": [{"series": "A molecule breaks one of a surface atom's bonds (the etchant: HF; the surface: amorphous Si₃N₄ with 4.3 NH₂ and 4.3 NH per nm²; the site: 2; the bond: to *N (a back bond); the atom's end groups: (NH₂); the atom's bonds to the solid: 3)", "what_changes": "the proton's relay", "here": "a group of the surface"}, {"series": "A molecule breaks one of a surface atom's bonds (the etchant: HF; the proton's relay: a group of the surface; the surface: amorphous Si₃N₄ with 4.3 NH₂ and 4.3 NH per nm²; the site: 2; the atom's end groups: (NH₂); the atom's bonds to the solid: 3; the kind of bond: one to the solid)", "what_changes": "the bond", "here": "to *N (a back bond)"}, {"series": "A molecule breaks one of a surface atom's bonds (the etchant: HF; the proton's relay: a group of the surface; the surface: amorphous Si₃N₄ with 4.3 NH₂ and 4.3 NH per nm²; the site: 2; the bond: to *N (a back bond); the atom's bonds to the solid: 3)", "what_changes": "the atom's end groups", "here": "(NH₂)"}, {"series": "A molecule breaks one of a surface atom's bonds (the etchant: HF; the proton's relay: a group of the surface; the atom's end groups: (NH₂); the atom's bonds to the solid: 3; the kind of bond: one to the solid)", "what_changes": "the surface and its site, and where an atom has unlike bonds the one that breaks", "here": "amorphous Si₃N₄ with 4.3 NH₂ and 4.3 NH per nm²; site 2; (*N)₂(*NH)Si(NH₂); bond to *N (a back bond)"}], "method": {"slab": "The slab was cut from a glass that learned NEP potentials quenched from the melt, and that r²SCAN+rVV10 relaxed to zero stress. Its lower part is held, and the cut bonds there are capped with H. The learned PET-MAD-S 1.6 annealed both the glass and the slab's top, and r²SCAN+rVV10 then chose among several forms. For this record DFT relaxed all but the 39 held atoms of the slab's 105 (Si₃₁N₄₆H₂₈), in a periodic cell of 10.73 by 10.87 Å at 87° (1.16 nm²) that is 22.5 Å high. The cell's sides and the held atoms' places were set beforehand, with our DFT code, another plane-wave PAW code.", "dft": "Plane-wave PAW DFT in VASP 6.6.1, with a cutoff of 500 eV, the Γ point alone, Gaussian smearing of 0.01 eV and a dipole correction. Each gas is one molecule in a box, at the same cutoff. The PAW datasets are VASP's F_GW_new, H_GW, N_GW_new and Si, whose projectors are applied in real space on slabs. Structures were converged on r²SCAN+rVV10's own forces, to 0.03 eV/Å unless a doubt says otherwise, by our optimiser, in which a learned potential only chooses the next point. Each energy is then a single point from a fresh start, with its total moment held at a whole number. Where a closed shell on a slab had orbitals that polarise easily, or a narrow gap, a start with opposed moments was tried too, and a triplet if that won, if the gap was narrow or, in r²SCAN+rVV10, if one atom had filled and empty levels close together. A molecule with a small gap was tried at other total moments. Other methods began from r²SCAN+rVV10's moments, and on a slab kept an open shell's total. The lowest state is given, and that search can miss a lower one. The values in HSE06-D3(BJ), rev-vdW-DF2 and RPBE are such single points on r²SCAN+rVV10's structures, and not those methods' own minima or saddles. RPBE has no dispersion term, so can put a state that dispersion binds, as it does a large adsorbed molecule, far too high. Short launches in RPBE start each run, seed its spins, and print the charges of r²SCAN+rVV10's orbitals, which they then hold still. Their energies and forces, of which VASP can warn, aren't used. HSE06's exact exchange is on VASP's coarser grid (PRECFOCK = Fast), which by an estimate puts about 1% of such cases off by 0.02 to 0.05 eV, or over 10% of a small value.", "search": "Paths were searched with the potential PET-MAD (PET-MAD-S 1.6, learned from r²SCAN without spin), with D3(BJ) added. From 3 choices of reacting atoms it relaxed 160 poses with the bonds half made, tried to climb from 10 of them to saddles, and drove the bonds from 16 other starts, and found 15 paths, repeats included. 5 of the lowest paths were then tried in DFT. The record gives one that runs downhill from the gas if there is one, and otherwise the lowest, preferring those without side reactions. Each saddle has a negative curvature in DFT, and was followed down on both sides. A lower path, or another reaction altogether, may exist. Any barrier between the gas and the path's start wasn't searched for in DFT. Beside those counts, a second search from 25 new starts, with another learned potential, offered DFT two further paths. The lowest product was also sought by a second search, from new starts. Paths were only sought at the bonds that have a relay nearby, but products at any of the site's like bonds. Adsorbed forms were then sought again, by 228 relaxations on PET-MAD, this time also keeping those in which a proton passes to a base. Some began on the nearby NH₂ groups, which was only tried for hydrogen halides. DFT relaxed 2 of the new forms.", "zero_point_terms": "They are harmonic, from the vibrations of 15 atoms at and around the reacting bonds, with all the others held. DFT's are from central differences of 0.03 Å, which soften the turning of an X–H, so that a free H₂'s or HF's reads up to about 200i cm⁻¹. "}, "known_errors": ["Where 17 saddles from the same search were set against experiments, mostly for small molecules on silicon and metals, r²SCAN+rVV10's energy from the gas was off by 0.38 eV on average (70% of their mean size), and too low in 16. Against seven measured activation energies of eliminations from silanes, halodisilanes and germanes in the gas, r²SCAN+rVV10 with zero-point terms was off by 0.18 eV on average (8%), and missed our mark on the changes between like reactions (0.28 eV off, or about 100% of their mean size). On those molecules ωB97M-V (7%) and CCSD(T) (5%) met our marks. The highest step of one atom's removal didn't predict the measured activation energies of eight whole etches of Si and SiO₂, and missed our mark. Three of those, all by halogens or their atoms, had a stage for which no path to a stable product was found, and the other five were off by 0.8 eV on average (about 80%). These checks, and any counts of repeated searches, are from calculations in our DFT code, another code. The quickest 26 of 28 steps that were searched afresh in both codes had the same sort of outcome, though in one a search found only a part of the path. Their r²SCAN+rVV10 barriers and other energies differed by a mean 0.018 eV (under 2%), and by at most 0.05 eV but for two reaction energies (0.13 and 0.28 eV), whose searches probably found different products. The other 2 weren't compared.", "In a random 44 steps with a whole barrier, a harder search from another seed moved that by a mean 0.04 eV (3%), and lowered no highest saddle by over 0.05 eV, but in two it found only a barrier 0.3 or 0.5 eV (5 or 48%) higher. Of eight with a partial or stray path, it lowered one by 1.05 eV (75% of those barriers' mean). Of 11 with no barrier, it gave a saddle in one. ", "Energies are electronic ones, extrapolated to no smearing, with no zero-point, thermal or entropy terms and no spin–orbit coupling. They hold for this slab and coverage, and the slab's size wasn't varied for this case.", "A lower adsorbed form may still lie nearby. "], "doubts": ["This is one patch of 1.2 nm² of one glass, whose sites differ from each other and from other patches'. Its top has tetrahedra that share an edge, which may be unusually reactive.", "Some of these results are doubtful; see the notes after them."], "reacting_bonds": {"mechanism_searched": "The reacting Si atom gains F, and the N atom from which it parts gains H. The proton goes by way of a neighbouring group of the surface, which takes it and gives up one of its own.", "site_and_mechanism": "by a relay", "bonds_to_form": ["Si62–F106", "N91–H107", "N48–H92"], "bonds_to_break": ["F106–H107", "N91–H92", "Si62–N48"]}, "outcome": "Two saddles were found on the path.", "values": [{"quantity": "barrier, for a later part of the step", "definition": "The energy of saddle 2 less that of intermediate 1. It's the path's largest rise from a minimum to a later saddle.", "eV": {"r²SCAN+rVV10": 1.01, "HSE06-D3(BJ)": 1.02, "rev-vdW-DF2": 1.03, "RPBE": 1.06}, "agreement": "The slab's 3 methods with dispersion span 0.02 eV, or 2% of r²SCAN+rVV10's value.", "zero_point_term_to_add_eV": {"r²SCAN+rVV10": -0.14}}, {"quantity": "saddle's energy from the gas, for a later part of the step", "definition": "The energy of saddle 1 less that of the reactants apart. It's negative where the saddle lies below the gas's level.", "eV": {"r²SCAN+rVV10": -0.02, "HSE06-D3(BJ)": 0.15, "rev-vdW-DF2": -0.05, "RPBE": 0.47}, "agreement": "The slab's 3 methods with dispersion disagree on the sign, and span 0.20 eV.", "zero_point_term_to_add_eV": {"r²SCAN+rVV10": 0.14}}, {"quantity": "reverse barrier, for a part of the step", "definition": "The energy of saddle 1 less that of the path's end. It's the largest such rise on the way back from the path's end.", "eV": {"r²SCAN+rVV10": 2.24, "HSE06-D3(BJ)": 2.28, "rev-vdW-DF2": 1.85, "RPBE": 2.2}, "agreement": "The slab's 3 methods with dispersion span 0.43 eV, or 19% of r²SCAN+rVV10's value.", "zero_point_term_to_add_eV": {"r²SCAN+rVV10": 0.01}}, {"quantity": "adsorption energy", "definition": "The energy of the adsorbed complex less that of the reactants apart. It's negative where the gas binds, and includes a proton's move to a base. Only places near the reacting sites were searched.", "eV": {"r²SCAN+rVV10": -0.93, "HSE06-D3(BJ)": -0.86, "rev-vdW-DF2": -0.92, "RPBE": -0.54}, "agreement": "The slab's 3 methods with dispersion agree on the sign, and span 0.07 eV, or 8% of r²SCAN+rVV10's value. RPBE, without dispersion, has the same sign as r²SCAN+rVV10.", "zero_point_term_to_add_eV": {"r²SCAN+rVV10": 0.12}}, {"quantity": "reaction energy", "definition": "The energy of the path's end less that of the reactants apart. It's negative where the step releases energy. The product is the minimum in which this path ends, and may not be the lowest.", "eV": {"r²SCAN+rVV10": -2.26, "HSE06-D3(BJ)": -2.12, "rev-vdW-DF2": -1.9, "RPBE": -1.73}, "agreement": "The slab's 3 methods with dispersion agree on the sign, and span 0.36 eV, or 16% of r²SCAN+rVV10's value. RPBE, without dispersion, has the same sign as r²SCAN+rVV10.", "zero_point_term_to_add_eV": {"r²SCAN+rVV10": 0.13}}, {"quantity": "reaction energy to the lowest product found", "definition": "The same equation's energy, to the lowest product of a separate search over sites and conformers, which a learned potential proposed and DFT relaxed. No path to that product was calculated. This case's series take this value. Its route or site: by a relay. In it N48 is bonded to H92, Si31 and Si61; Si62 is bonded to F106, N94, N56 and N68; N91 is bonded to H107, H93 and Si61; H92 is bonded to N48; F106 is bonded to Si62; H107 is bonded to N91.", "eV": {"r²SCAN+rVV10": -2.32, "HSE06-D3(BJ)": -2.18, "rev-vdW-DF2": -1.97, "RPBE": -1.76}, "agreement": "The slab's 3 methods with dispersion agree on the sign, and span 0.35 eV, or 15% of r²SCAN+rVV10's value. RPBE, without dispersion, has the same sign as r²SCAN+rVV10."}], "rate_constants": {"about": "log₁₀ of rates in s⁻¹ over one saddle at one site, by harmonic transition-state theory. Each takes its method's energies, and r²SCAN+rVV10's quantum vibrations of the atoms that the zero-point terms cover, with those under 50 cm⁻¹ raised to that. The spread is that of the methods with dispersion. It isn't the whole error, since tunnelling, other paths, anharmonic motion and the other atoms' entropy are left out. None is given where a barrier is too low for the theory, or from a molecule that the method binds by under 3kT. They haven't been checked against measurements, and aren't rates of growth or etching.", "tables": [{"of": "From the gas over saddle 1. It's for a free site and an ideal gas at 1 Torr, and holds while adsorbed molecules mostly desorb again. None is given where they would mostly fill the site. That saddle is only a later part's, and an earlier one may lie higher.", "rates": [{"celsius": 250, "log10_per_second": {"r²SCAN+rVV10": 1.0, "HSE06-D3(BJ)": -0.7, "rev-vdW-DF2": 1.3, "RPBE": -3.7}, "spread_in_decades": 2.0}, {"celsius": 600, "log10_per_second": {"r²SCAN+rVV10": 1.2, "HSE06-D3(BJ)": 0.2, "rev-vdW-DF2": 1.4, "RPBE": -1.6}, "spread_in_decades": 1.2}]}, {"of": "From intermediate 1 over saddle 2. That saddle is only a later part's, and an earlier one may lie higher.", "rates": [{"celsius": 25, "log10_per_second": {"r²SCAN+rVV10": -2.2, "HSE06-D3(BJ)": -2.3, "rev-vdW-DF2": -2.6, "RPBE": -3.0}, "spread_in_decades": 0.4}, {"celsius": 250, "log10_per_second": {"r²SCAN+rVV10": 4.3, "HSE06-D3(BJ)": 4.2, "rev-vdW-DF2": 4.1, "RPBE": 3.8}, "spread_in_decades": 0.2}, {"celsius": 600, "log10_per_second": {"r²SCAN+rVV10": 7.8, "HSE06-D3(BJ)": 7.8, "rev-vdW-DF2": 7.7, "RPBE": 7.5}, "spread_in_decades": 0.1}]}, {"of": "Backwards from the path's end over saddle 1. That saddle is only a later part's, and an earlier one may lie higher.", "rates": [{"celsius": 25, "log10_per_second": {"r²SCAN+rVV10": -26.0, "HSE06-D3(BJ)": -26.6, "rev-vdW-DF2": -19.5, "RPBE": -25.4}, "spread_in_decades": 7.1}, {"celsius": 250, "log10_per_second": {"r²SCAN+rVV10": -9.9, "HSE06-D3(BJ)": -10.2, "rev-vdW-DF2": -6.1, "RPBE": -9.5}, "spread_in_decades": 4.1}, {"celsius": 600, "log10_per_second": {"r²SCAN+rVV10": -1.4, "HSE06-D3(BJ)": -1.6, "rev-vdW-DF2": 0.9, "RPBE": -1.1}, "spread_in_decades": 2.5}]}]}, "notes": ["In the adsorbed complex a proton is already shared or has passed to a base, and no other bond has changed. That is the lowest state found before the highest saddle."], "states": {"about": "All of these are r²SCAN+rVV10's, unless a key names another method. An atom's number is its place in the cell, and a bonded neighbour is any atom within about 1.3 times the sum of the covalent radii, which at a saddle can be a mere contact. Energies count from the surface before the step, with any arriving gas far away. An imaginary wavenumber is from DFT's curvature along a direction that the optimiser's model gave, so its size is roughly a lower limit. Stiff vibrations are the harmonic ones above 1300 cm⁻¹, of the atoms around the reacting bonds alone. A slab's gap and edges are those of the whole thin slab at its k-points, surface states and underside included, so they aren't the material's own. Where a molecule has no bound empty level, its LUMO is a state of its box. The dipole is the whole cell's, and is positive where its positive end is on top. Bader's charges are from VASP's smooth valence density, in basins that critic2 found, and in tests lay up to 0.23 e from those of our DFT code (about 6% of Si's, and 10% of H's). ", "in_order": [{"state": "the surface before the step", "is": "a minimum", "lengths_Å": {"N48–H92": 3.05, "N91–H92": 1.02, "Si62–N48": 1.85}, "stiff_vibrations_per_cm": [1530, 1589, 3446, 3519, 3522, 3556, 3645], "bonded_neighbours_Å": {"N48": "Si31 1.74, Si62 1.85, Si61 1.86", "Si62": "N68 1.71, N94 1.71, N56 1.81, N48 1.85", "N91": "H92 1.02, H93 1.02, Si61 1.74", "H92": "N91 1.02"}, "bader_charges_e": {"N48": -2.25, "Si62": 3.07, "N91": -1.64, "H92": 0.42}, "gap_eV": {"r²SCAN+rVV10": 3.74, "HSE06-D3(BJ)": 4.34}, "band_edges_from_the_vacuum_eV": {"r²SCAN+rVV10": {"highest_filled": -4.52, "lowest_empty": -0.78}, "HSE06-D3(BJ)": {"highest_filled": -5.17, "lowest_empty": -0.83}}, "dipole_e_Å": 0.48}, {"state": "the arriving gas", "is": "a molecule of HF", "lengths_Å": {"F106–H107": 0.92}, "stiff_vibrations_per_cm": [4055], "bonded_neighbours_Å": {"F106": "H107 0.92", "H107": "F106 0.92"}, "bader_charges_e": {"F106": -0.77, "H107": 0.77}, "homo_lumo_gap_eV": {"r²SCAN+rVV10": 9.72, "HSE06-D3(BJ)": 10.73}}, {"state": "the adsorbed complex", "is": "a minimum off the path, the lowest that was found before the step's heavy atoms react, which may lie at another site", "energy_eV": -0.93, "lengths_Å": {"F106–H107": 1.41, "H107–N91": 1.1, "F106–H89": 1.72}, "bonded_neighbours_Å": {"H89": "N65 1.03", "N91": "H92 1.02, H93 1.05, H107 1.10, Si61 1.81", "F106": "none", "H107": "N91 1.10"}, "bader_charges_e": {"H89": 0.53, "N91": -1.62, "F106": -0.81, "H107": 0.6, "sum over the atoms from the gas": -0.22}, "gap_eV": {"r²SCAN+rVV10": 3.85, "HSE06-D3(BJ)": 4.65}, "dipole_e_Å": 0.12}, {"state": "the path's start", "is": "a minimum", "energy_eV": -0.69, "lengths_Å": {"Si62–F106": 3.53, "N91–H107": 1.02, "N48–H92": 2.82, "F106–H107": 3.03, "N91–H92": 1.06, "Si62–N48": 1.88}}, {"state": "saddle 1", "is": "a saddle", "energy_eV": -0.02, "lengths_Å": {"Si62–F106": 2.27, "N91–H107": 1.02, "N48–H92": 2.91, "F106–H107": 2.64, "N91–H92": 1.05, "Si62–N48": 1.93}, "angles_deg": {"H107–F106–Si62": 97, "N48–Si62–F106": 76, "F106–H107–N91": 88, "H92–N91–H107": 107, "N91–H92–N48": 78, "Si62–N48–H92": 58}, "bonded_neighbours_Å": {"N48": "Si31 1.75, Si61 1.80, Si62 1.93", "Si62": "N68 1.72, N94 1.77, N56 1.86, N48 1.93, F106 2.27", "N91": "H107 1.02, H92 1.05, H93 1.06, Si61 1.84", "H92": "N91 1.05", "F106": "Si62 2.27", "H107": "N91 1.02"}, "bader_charges_e": {"N48": -2.22, "Si62": 3.04, "N91": -1.59, "H92": 0.54, "F106": -0.83, "H107": 0.49, "sum over the atoms from the gas": -0.34}, "gap_eV": {"r²SCAN+rVV10": 3.6, "HSE06-D3(BJ)": 4.27}, "dipole_e_Å": 0.53}, {"state": "intermediate 1", "is": "a minimum", "energy_eV": -1.45, "lengths_Å": {"Si62–F106": 1.62, "N91–H107": 1.02, "N48–H92": 2.82, "F106–H107": 3.23, "N91–H92": 1.02, "Si62–N48": 3.3}, "bonded_neighbours_Å": {"N48": "Si61 1.66, Si31 1.67", "Si62": "F106 1.62, N68 1.70, N56 1.71, N94 1.71", "N91": "H92 1.02, H107 1.02, H93 1.05, Si61 1.88", "H92": "N91 1.02", "F106": "Si62 1.62", "H107": "N91 1.02"}, "bader_charges_e": {"N48": -2.2, "Si62": 3.16, "N91": -1.54, "H92": 0.52, "F106": -0.87, "H107": 0.48, "sum over the atoms from the gas": -0.39}, "gap_eV": {"r²SCAN+rVV10": 3.46, "HSE06-D3(BJ)": 4.04}, "dipole_e_Å": 0.63}, {"state": "saddle 2", "is": "a saddle", "energy_eV": -0.44, "lengths_Å": {"Si62–F106": 1.61, "N91–H107": 1.01, "N48–H92": 1.43, "F106–H107": 3.14, "N91–H92": 1.27, "Si62–N48": 3.39}, "angles_deg": {"H107–F106–Si62": 119, "N48–Si62–F106": 72, "F106–H107–N91": 60, "H92–N91–H107": 123, "N91–H92–N48": 128, "Si62–N48–H92": 53}, "imaginary_wavenumber_per_cm": 1503, "bonded_neighbours_Å": {"N48": "Si31 1.69, Si61 1.71", "Si62": "F106 1.61, N56 1.71, N68 1.71, N94 1.71", "N91": "H107 1.01, H93 1.01, H92 1.27, Si61 1.81", "H92": "N91 1.27, Si61 1.87", "F106": "Si62 1.61", "H107": "N91 1.01"}, "bader_charges_e": {"N48": -2.12, "Si62": 3.16, "N91": -1.52, "H92": 0.5, "F106": -0.87, "H107": 0.44, "sum over the atoms from the gas": -0.43}, "gap_eV": {"r²SCAN+rVV10": 3.72, "HSE06-D3(BJ)": 4.3}, "dipole_e_Å": 0.47, "other_bonds_since_the_reactants": "Si61–H92 formed"}, {"state": "the path's end", "is": "a minimum", "energy_eV": -2.26, "lengths_Å": {"Si62–F106": 1.62, "N91–H107": 1.01, "N48–H92": 1.01, "F106–H107": 3.74, "N91–H92": 2.54, "Si62–N48": 3.46}, "stiff_vibrations_per_cm": [1568, 1578, 3486, 3507, 3533, 3537, 3600, 3623], "bonded_neighbours_Å": {"N48": "H92 1.01, Si31 1.72, Si61 1.76", "Si62": "F106 1.62, N56 1.70, N94 1.70, N68 1.71", "N91": "H93 1.01, H107 1.01, Si61 1.73", "H92": "N48 1.01", "F106": "Si62 1.62", "H107": "N91 1.01"}, "bader_charges_e": {"N48": -1.97, "Si62": 3.16, "N91": -1.63, "H92": 0.44, "F106": -0.87, "H107": 0.42, "sum over the atoms from the gas": -0.45}, "gap_eV": {"r²SCAN+rVV10": 3.88, "HSE06-D3(BJ)": 4.52}, "dipole_e_Å": 0.31}]}, "structures": {"about": "Positions in Å of the reacting groups and the atoms that hold them, with the vacuum along +z. The minima and saddles are r²SCAN+rVV10's. The slab is periodic in its plane, so two bonded atoms may be printed a cell apart.", "the path's start": "Si31 7.49 3.04 9.84; N48 7.79 2.49 11.48; N56 4.75 1.27 12.24; Si61 9.45 2.75 12.19; Si62 6.46 1.73 12.58; N68 7.39 0.34 12.87; N91 9.10 3.11 13.95; H92 8.14 2.79 14.26; H93 9.88 2.66 14.50; N94 6.42 2.65 14.03; F106 6.37 5.14 13.50; H107 9.15 4.12 14.11", "saddle 1": "Si31 7.49 3.02 9.85; N48 7.84 2.44 11.47; N56 4.79 1.32 12.28; Si61 9.46 2.74 12.19; Si62 6.52 1.81 12.73; N68 7.41 0.35 12.86; N91 9.11 3.08 13.97; H92 8.22 2.68 14.34; H93 9.94 2.70 14.49; N94 6.50 2.11 14.47; F106 6.63 4.05 13.10; H107 9.07 4.10 14.10", "saddle 2": "Si31 7.53 3.01 9.86; N48 8.09 2.52 11.38; N56 4.54 1.15 12.37; Si61 9.62 2.75 12.09; Si62 5.83 1.13 13.50; N68 7.26 0.35 12.98; N91 8.75 3.00 13.66; H92 7.88 2.86 12.75; H93 8.79 2.22 14.31; N94 5.47 0.39 14.99; F106 6.00 2.69 13.90; H107 8.90 3.86 14.17", "the path's end": "Si31 7.53 3.03 9.79; N48 8.09 2.52 11.34; N56 4.53 1.14 12.38; Si61 9.55 2.81 12.28; Si62 5.81 1.09 13.51; N68 7.26 0.38 12.94; N91 8.94 3.30 13.82; H92 7.35 2.47 12.01; H93 8.19 2.77 14.25; N94 5.45 0.35 14.99; F106 6.07 2.65 13.87; H107 9.66 3.51 14.50"}, "notes_on_the_results": {"doubts": ["At the path's start F106–H107 parted already. No saddle was located for that, and one may lie higher."]}, "run_times": ["search for the lowest product with the learned potential PET-MAD and D3(BJ), 2 runs (107 atoms): 690 to 763 s each on 16 vCPUs (AMD EPYC).", "search for the step's paths with the learned potential PET-MAD and D3(BJ) (107 atoms): 4,381 s on 16 vCPUs (AMD EPYC).", "starts for a second search with the learned potential PET-MAD and D3(BJ) (107 atoms): 624 s on 8 vCPUs (AMD EPYC).", "searches for saddles and their ends with a learned potential, and not DFT (107 atoms): 167 s on one shared H100.", "single points on a second search's paths with the learned potential PET-MAD and D3(BJ) (107 atoms): 177 s on 4 vCPUs (AMD EPYC).", "r²SCAN+rVV10 relaxation in VASP, with the learned potential PET-MAD choosing the steps, 13 runs (105 to 107 atoms): 155 to 640 s each on 32 vCPUs (AMD EPYC, Intel Xeon).", "r²SCAN+rVV10 single point in VASP, after a rough start in RPBE, 18 runs (105 to 107 atoms): 149 to 368 s each on 32 vCPUs (AMD EPYC, Intel Xeon).", "r²SCAN+rVV10 relaxation of a molecule in VASP, with the learned potential PET-MAD choosing the steps (2 atoms): 112 s on 8 vCPUs (AMD EPYC).", "r²SCAN+rVV10 single point of a molecule in VASP, after a rough start in RPBE (2 atoms): 94 s on 8 vCPUs (AMD EPYC).", "r²SCAN+rVV10 search for saddles and their ends in VASP, with the learned potential PET-MAD choosing the steps (107 atoms): 4,173 s on 32 vCPUs (Intel Xeon).", "first guesses at the step's saddles with the learned potential PET-MAD and D3(BJ) (107 atoms): 258 s on 16 vCPUs (AMD EPYC).", "relaxations with a learned potential, and not DFT (107 atoms): 43 s on one shared H100.", "checks of the proposed structures with the learned potential PET-MAD and D3(BJ) (107 atoms): 34 s on 8 vCPUs (AMD EPYC).", "rev-vdW-DF2 single point in VASP, after a rough start in RPBE, 7 runs (105 to 107 atoms): 98 to 176 s each on 16 vCPUs (AMD EPYC).", "RPBE single point in VASP, after a rough start in RPBE, 7 runs (105 to 107 atoms): 87 to 119 s each on 16 vCPUs (AMD EPYC, Intel Xeon).", "HSE06-D3(BJ) single point in VASP, after a rough start in RPBE, 7 runs (105 to 107 atoms): 154 to 269 s each on 32 vCPUs (AMD EPYC, Intel Xeon).", "rev-vdW-DF2 single point of a molecule in VASP, after a rough start in RPBE (2 atoms): 34 s on 8 vCPUs (AMD EPYC).", "RPBE single point of a molecule in VASP, after a rough start in RPBE (2 atoms): 20 s on 8 vCPUs (AMD EPYC).", "HSE06-D3(BJ) single point of a molecule in VASP, after a rough start in RPBE (2 atoms): 30 s on 8 vCPUs (AMD EPYC).", "r²SCAN+rVV10 force constants by finite differences in VASP, 6 runs (105 to 107 atoms): 2,813 to 4,660 s each on 32 vCPUs (AMD EPYC).", "r²SCAN+rVV10 force constants by finite differences in VASP (2 atoms): 263 s on 8 vCPUs (AMD EPYC).", "search for adsorbed complexes with the learned potential PET-MAD and D3(BJ), 2 runs (107 atoms): 1,047 to 1,073 s each on 16 vCPUs (AMD EPYC)."]}